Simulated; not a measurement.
{"formula": "BaAsS2", "space_group": "P2_1/c", "property": "Seebeck coefficient against doping and temperature", "of": {"carriers": "holes"}, "method": {"name": "Boltzmann equation at a constant relaxation time, on HSE06's bands with spin–orbit coupling, as our own script fitted them to its levels and r²SCAN's", "program": "The DFT code and BoltzTraP2 26.3.1", "known_error": "In our only tests with gaps over 1 eV in r²SCAN, on three oxides and TiCoSb, whose gaps reach 2.2 eV, it fell short of all 14 measured coefficients, typically by a third. Our checks add no k-points between the lines that a note describes, so a value can occasionally be off by several times what they show, above all where many bands cross near an edge, as in a supercell."}, "notes": ["Each mass is that of one parabolic band with as many holes and the same conductivity or Seebeck coefficient.", "The values without an axis are for grains of all orientations side by side. In so low a symmetry the axes are the conductivity's principal ones, which are found anew at each doping and temperature.", "While one sign of carrier conducts, the coefficient depends on how the relaxation time changes with energy, and not on its length. The second set of values has scattering in proportion to the density of states, which in doped crystals missed measurements by more, nearly always falling short, and sometimes had the wrong sign.", "The highest power factor is sought among the dopings of 10¹⁷ to 10²¹ per cm³ that give the coefficient the carriers' own sign, and leave the Fermi level within 0.5 eV of the gap.", "Doping only moves the Fermi level in the static crystal's bands, which is crude at 10²¹ per cm³. Phonon drag and polarons are left out, and whether the crystal can be so doped or so heated isn't calculated.", "The remaining notes are on the crystal's structure and ground state.", "The gap in r²SCAN+rVV10 is typically 20 to 30% too narrow, by our tests."], "structure": {"cell": {"a": 5.675, "b": 8.088, "c": 9.677, "beta": 95.41}, "sites": [["Ba", "4e", 0.1176, 0.0357, 0.2684], ["As", "4e", 0.4768, 0.1534, 0.9713], ["S", "4e", 0.135, 0.724, 0.5059], ["S", "4e", 0.3893, 0.1255, 0.742]], "relaxed_in": "r²SCAN+rVV10", "starting_structure": "a calculated one from the Alexandria database"}, "values": {"net_doping_per_cm3": [1e+18, 1e+19, 1e+20, 1e+21], "seebeck_coefficient_microvolt_per_K": {"300 K": [649, 451, 253, 67], "600 K": [702, 504, 305, 105], "900 K": [727, 528, 329, 126]}, "seebeck_coefficient_with_scattering_by_density_of_states_microvolt_per_K": {"300 K": [635, 437, 241, 64], "600 K": [696, 497, 299, 105], "900 K": [723, 525, 326, 125]}, "seebeck_coefficient_by_axis_microvolt_per_K": {"best conducting": {"300 K": [651, 452, 254, 71], "600 K": [705, 507, 308, 108], "900 K": [728, 530, 331, 127]}, "second": {"300 K": [643, 445, 246, 47], "600 K": [688, 490, 290, 89], "900 K": [720, 521, 323, 128]}, "third": {"300 K": [644, 446, 249, 57], "600 K": [690, 492, 293, 86], "900 K": [713, 515, 316, 111]}}, "conductivity_over_relaxation_time_1e18_per_ohm_m_s": {"300 K": [0.022, 0.22, 2.2, 19], "600 K": [0.019, 0.19, 1.9, 17], "900 K": [0.017, 0.17, 1.7, 15]}, "conductivity_over_relaxation_time_by_axis_1e18_per_ohm_m_s": {"best conducting": {"300 K": [0.052, 0.52, 5.2, 47], "600 K": [0.047, 0.47, 4.7, 42], "900 K": [0.042, 0.42, 4.1, 37]}, "second": {"300 K": [0.0094, 0.094, 0.93, 7.2], "600 K": [0.0076, 0.076, 0.75, 5.9], "900 K": [0.0063, 0.063, 0.62, 5.2]}, "third": {"300 K": [0.0042, 0.042, 0.41, 3.5], "600 K": [0.0035, 0.035, 0.34, 2.8], "900 K": [0.0029, 0.029, 0.28, 2.3]}}, "undoped_seebeck_coefficient_microvolt_per_K": {"900 K": -336}, "undoped_seebeck_coefficient_with_scattering_by_density_of_states_microvolt_per_K": {"900 K": -790}, "undoped_seebeck_coefficient_by_axis_microvolt_per_K": {"best conducting": {"900 K": -23}, "second": {"900 K": -810}, "third": {"900 K": -809}}, "undoped_conductivity_over_relaxation_time_1e18_per_ohm_m_s": {"900 K": 5.7e-05}, "undoped_conductivity_over_relaxation_time_by_axis_1e18_per_ohm_m_s": {"best conducting": {"900 K": 0.0001}, "second": {"900 K": 4.8e-05}, "third": {"900 K": 2e-05}}, "undoped_carriers_of_each_sign_per_cm3": {"900 K": 1200000000000000.0}, "fermi_level_below_the_valence_band_top_eV": {"300 K": [-0.14, -0.08, -0.01, 0.1], "600 K": [-0.32, -0.2, -0.08, 0.09], "900 K": [-0.52, -0.34, -0.16, 0.06]}, "conductivity_mass_in_electron_masses": {"300 K": [1.3, 1.3, 1.3, 1.5], "600 K": [1.5, 1.5, 1.5, 1.7], "900 K": [1.7, 1.7, 1.7, 1.9]}, "seebeck_mass_in_electron_masses": {"300 K": [3.3, 3.3, 3.2, 2.3], "600 K": [2.5, 2.5, 2.5, 1.9], "900 K": [2.0, 2.0, 2.0, 1.6]}, "highest_power_factor_over_relaxation_time_1e10_W_per_m_K2_s": {"300 K": 16, "600 K": 25, "900 K": 28}, "doping_at_that_power_factor_per_cm3": {"300 K": 3e+20, "600 K": 4e+20, "900 K": 5e+20}, "seebeck_coefficient_at_that_power_factor_microvolt_per_K": {"300 K": 172, "600 K": 185, "900 K": 192}, "gap_of_these_bands_eV": 1.98}, "ground_state": {"method": "r²SCAN+rVV10", "program": "dft", "energy_above_hull_meV_per_atom": 27, "magnetic_order": "none"}, "notes_on_the_results": {"notes": ["The bands are r²SCAN's, corrected by a fit to HSE06's own levels at 36 k-points. Near the edges the fit misses a point that is left out of it by about 3 meV, on average.", "The bands have a gap of 1.98 eV, against a gap of 1.54 eV in r²SCAN with spin–orbit coupling.", "Within 0.3 eV of their top, the valence bands have maxima at the zone-boundary point k = (0.5, 0, 0) (one valley), at the zone-boundary point k = (0.5, 0.5, −0.5) (one valley, 0.02 eV lower) and at the zone-boundary point k = (0.5, 0, 0) (one valley, 0.06 eV lower). Here k is in the reciprocal axes of the conventional cell. Valleys with a barrier of under 15 meV between them count as one. Where two bands cross, the interpolation can make the crossing look like a valley.", "The sums count the calculated bands' states within 1.2 eV of the band edges, with BoltzTraP2's limit on the Fermi function's argument (fd._FD_XMAX) set to 60. For the second set, our script finds the mean squared velocity at each energy in bins of 0.005 meV, on up to eight randomly shifted k-meshes.", "BoltzTraP2 interpolated the bands from 555 k-points that symmetry leaves distinct, and misses further points near the edges by about 1 meV. The crystal's lattice planes lie up to 9.6 Å apart, so each k-point near a band edge was put on a line of 12 across the zone, at right angles to those planes. As a check, the sums were repeated with lines of half as many, and with a Fourier series that is smoother from one line to the next, each time with other random shifts. That changes the given tables of Seebeck coefficients and conductivities by 1% or less, with a coefficient's size taken as at least 86 μV/K and at most 500.", "The undoped values hang on the gap, and the coefficient above all on the assumption that electrons and holes have the same relaxation time. At 900 K they hold only for a perfect crystal, since a real one's defects can outnumber so few carriers. At 300 and 600 K so few carriers cross the gap that they aren't given."]}, "run_times": {"this_property": ["r²SCAN single point (16 atoms, 24 k-points): 11 s on 4 vCPUs (AMD EPYC).", "r²SCAN single point (16 atoms, 90 k-points): 11 s on 16 vCPUs (AMD EPYC).", "r²SCAN single point with band energies, 2 runs (16 atoms, 24 k-points): 10 s (bands at 34 k-points) and 14 s (bands at 71 k-points) on 16 vCPUs (AMD EPYC).", "r²SCAN single point with band energies (16 atoms, 24 k-points, bands at 9 k-points): 16 s on 4 vCPUs (AMD EPYC).", "r²SCAN+SOC single point with band energies, 8 runs (16 atoms, 24 k-points): from 19 s (bands at 28 k-points) to 1.9 min (bands at 71 k-points) on 16 vCPUs, summing to 8.6 min.", "Gaussian-process model of a hybrid's correction to the bands, 3 runs: 2 to 3 s each on 4 vCPUs (Intel Xeon), summing to 7 s.", "HSE06+SOC single point with band energies, 3 runs (16 atoms, 12 k-points, light settings): from 78 s (bands at 9 k-points) to 3.2 min (bands at 12 k-points) on 32 vCPUs (Intel Xeon), summing to 6.3 min.", "r²SCAN+SOC single point with band energies, 3 runs (16 atoms, 24 k-points): from 1.7 min (bands at 67 k-points) to 3.1 min (bands at 68 k-points) on 16 vCPUs (Intel Xeon), summing to 7.2 min.", "BoltzTraP2, band interpolation and Boltzmann transport, 3 runs (16 atoms, 9 bands): from 6 s (555 irreducible k-points) to 8 s (435 irreducible k-points) on 4 vCPUs (AMD EPYC), summing to 20 s.", "BoltzTraP2, band interpolation and search for valleys (16 atoms, 9 bands, 359 irreducible k-points): 2 s on 4 vCPUs (AMD EPYC).", "Together these used 7.8 vCPU-hours."]}}